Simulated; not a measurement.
{"formula": "C10H14Cl2N4O7P2", "space_group": "C2/c", "property": "electric field gradients and quadrupole couplings", "method": {"name": "r²SCAN+rVV10", "program": "dft", "known_error": "In our tests on 74 crystals, 83 quadrupole couplings of various elements lay typically 10% from the measured ones, and within 25% four times in five, though small ones can be far off."}, "notes": ["The gradients are for atoms at rest. Vzz is the tensor's principal value of largest size. A coupling is the size of eQVzz/h, for the isotope's tabulated quadrupole moment Q (Stone, IAEA, INDC(NDS)-0833, 2021). A site's number counts its element's sites in the structure's order.", "Our tests had no ²H, and no ¹⁴N in a molecule. Where water or a CH₃, NH₃ or NH₄ group turns, a measured coupling is an average, and can be far smaller.", "The remaining notes are on the crystal's structure and ground state.", "In a crystal of molecules, the gap in r²SCAN+rVV10 was typically 35 to 45% narrower than by G₀W₀ in our tests."], "caution": "Some of these results are doubtful; see the notes after them.", "structure": {"cell": {"a": 16.771, "b": 11.08, "c": 11.107, "beta": 129.59}, "sites": [["C", "8f", 0.1222, 0.1736, 0.4041], ["C", "8f", 0.123, 0.2126, 0.1937], ["C", "8f", 0.1276, 0.2993, 0.4312], ["C", "8f", 0.1315, 0.334, 0.2214], ["C", "8f", 0.1325, 0.3783, 0.3411], ["H", "8f", 0.1041, 0.0445, 0.2515], ["H", "8f", 0.1249, 0.0013, 0.4709], ["H", "8f", 0.119, 0.1731, 0.1008], ["H", "8f", 0.1096, 0.1125, 0.5664], ["H", "8f", 0.129, 0.3298, 0.5253], ["H", "8f", 0.1374, 0.475, 0.3605], ["H", "8f", 0.2277, 0.3175, 0.8852], ["P", "8f", 0.1023, 0.1914, 0.7986], ["O", "4e", 0, 0.7415, 0.25], ["O", "8f", 0.0682, 0.0935, 0.6807], ["O", "8f", 0.1573, 0.2962, 0.7824], ["O", "8f", 0.1662, 0.148, 0.9651], ["N", "8f", 0.1213, 0.0909, 0.4892], ["N", "8f", 0.1182, 0.1363, 0.2837], ["Cl", "8f", 0.1421, 0.4304, 0.1105]], "relaxed_in": "r²SCAN+rVV10", "starting_structure": "a measured one from the Crystallography Open Database"}, "values": {"sites": {"C1": {"Vzz_1e21_V_per_m2": -2.58, "asymmetry": 0.83}, "C2": {"Vzz_1e21_V_per_m2": -3.24, "asymmetry": 0.6}, "C3": {"Vzz_1e21_V_per_m2": 1.87, "asymmetry": 0.62}, "C4": {"Vzz_1e21_V_per_m2": 2.98, "asymmetry": 0.81}, "C5": {"Vzz_1e21_V_per_m2": 3.64, "asymmetry": 0.24}, "H1": {"Vzz_1e21_V_per_m2": 2.01, "asymmetry": 0.26, "isotope": "2H", "quadrupole_coupling_size_MHz": 0.139, "highest_NQR_line_MHz": 0.113}, "H2": {"Vzz_1e21_V_per_m2": 2.95, "asymmetry": 0.22, "isotope": "2H", "quadrupole_coupling_size_MHz": 0.204, "highest_NQR_line_MHz": 0.164}, "H3": {"Vzz_1e21_V_per_m2": 2.61, "asymmetry": 0.1, "isotope": "2H", "quadrupole_coupling_size_MHz": 0.181, "highest_NQR_line_MHz": 0.14}, "H4": {"Vzz_1e21_V_per_m2": 2.99, "asymmetry": 0.18, "isotope": "2H", "quadrupole_coupling_size_MHz": 0.207, "highest_NQR_line_MHz": 0.165}, "H5": {"Vzz_1e21_V_per_m2": 2.77, "asymmetry": 0.09, "isotope": "2H", "quadrupole_coupling_size_MHz": 0.191, "highest_NQR_line_MHz": 0.148}, "H6": {"Vzz_1e21_V_per_m2": 2.77, "asymmetry": 0.05, "isotope": "2H", "quadrupole_coupling_size_MHz": 0.192, "highest_NQR_line_MHz": 0.146}, "H7": {"Vzz_1e21_V_per_m2": 2.25, "asymmetry": 0.15, "isotope": "2H", "quadrupole_coupling_size_MHz": 0.155, "highest_NQR_line_MHz": 0.123}, "P": {"Vzz_1e21_V_per_m2": -4.69, "asymmetry": 0.98}, "O1": {"Vzz_1e21_V_per_m2": 12.6, "asymmetry": 0.55, "isotope": "17O", "quadrupole_coupling_size_MHz": 7.81, "highest_NQR_line_MHz": 2.23}, "O2": {"Vzz_1e21_V_per_m2": 7.62, "asymmetry": 0.23, "isotope": "17O", "quadrupole_coupling_size_MHz": 4.72, "highest_NQR_line_MHz": 1.4}, "O3": {"Vzz_1e21_V_per_m2": 11.2, "asymmetry": 0.74, "isotope": "17O", "quadrupole_coupling_size_MHz": 6.9, "highest_NQR_line_MHz": 1.9}, "O4": {"Vzz_1e21_V_per_m2": 8.46, "asymmetry": 0.3, "isotope": "17O", "quadrupole_coupling_size_MHz": 5.24, "highest_NQR_line_MHz": 1.55}, "N1": {"Vzz_1e21_V_per_m2": -6.57, "asymmetry": 0.55, "isotope": "14N", "quadrupole_coupling_size_MHz": 3.25, "highest_NQR_line_MHz": 2.88}, "N2": {"Vzz_1e21_V_per_m2": 3.82, "asymmetry": 0.82, "isotope": "14N", "quadrupole_coupling_size_MHz": 1.89, "highest_NQR_line_MHz": 1.81}, "Cl": {"Vzz_1e21_V_per_m2": 37.2, "asymmetry": 0.1, "Vzz_axis": "towards a neighbouring C", "isotope": "35Cl", "quadrupole_coupling_size_MHz": 73.5, "highest_NQR_line_MHz": 36.8}}}, "ground_state": {"method": "r²SCAN+rVV10", "program": "dft", "energy_above_hull_meV_per_atom": 172, "magnetic_order": "none"}, "notes_on_the_results": {"notes": ["Among the atoms of Cl, Vzz lies along 2 different directions.", "By Löwdin's projections, Cl's p orbital along the axis of Vzz holds 1.25 electrons, and the two across it 1.94 each on average. These counts move charge from anions to cations, so they compare only between sites with like neighbours, and to about 0.03 electron. In our tests such counts followed large changes of a gradient, but not always those of about 10%.", "Where the asymmetry is near 1, Vzz's sign and axis say little."]}, "run_times": {"this_property": ["r²SCAN+rVV10 single point with electric field gradients (78 atoms, 60 k-points): 40 s on 16 vCPUs (Intel Xeon).", "r²SCAN+rVV10 single point (78 atoms, 60 k-points): 61 s on 16 vCPUs (Intel Xeon).", "Together these used 27 vCPU-minutes."]}}